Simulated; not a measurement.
{"formula": "KAgTcCl6", "space_group": "P-31c", "property": "relaxed structure and formation energy", "method": {"name": "r²SCAN+rVV10", "program": "dft"}, "notes": ["A learned potential took the relaxation's first steps, and DFT finished it. No distortion of lower symmetry was looked for, except any that an order of spins or orbitals brings, so the crystal may be unstable against one.", "The hull is built from a list of measured and predicted phases of these elements, in the same method. Most of those were relaxed by a learned potential and then loosely by DFT, which in a few left the potential's cell as it was.", "In our tests the cohesive energies of 22 transition metals missed by 0.4 eV per atom on average, and a compound carries its elements' errors in proportion.", "The density takes Tc's mass number as 98.", "The formation energy is relative to bcc K, fcc Ag, hcp Tc and Cl₂ molecules.", "Our list of phases has no other structure of this formula, so none was compared.", "Technetium has no stable isotope, so this crystal is radioactive.", "Its gap is called direct or indirect in the zone of the magnetic cell, which is twice as large as the crystal's primitive cell and folds its bands.", "Without a U, the gap in r²SCAN+rVV10 of a compound with moments on an open d shell can be several times too narrow.", "r²SCAN+rVV10 can choose the wrong magnetic order, or give one to a crystal that really has none."], "values": {"formation_energy_eV_per_atom": -1.259, "energy_above_hull_meV_per_atom": 50, "cohesive_energy_eV_per_atom": 3.33, "band_gap_eV": 1.51, "gap_is_direct": true, "least_direct_gap_eV": 1.51, "density_g_per_cm3": 3.08, "volume_Å3_per_atom": 27.44, "magnetic_order": "antiferromagnetic", "kind_of_order_is_decided_in_this_method": true, "net_moment_μB_per_formula_unit": 0.0, "dimensions_of_bonding": 3, "is_polar": false, "nearest_neighbours_Å": {"Tc–Cl": 2.36, "Ag–Cl": 2.73, "K–Cl": 3.06}, "neighbours": {"K": "6 Cl at 3.06 Å [KCl₆ octahedron]", "Ag": "6 Cl at 2.73 Å [AgCl₆ octahedron, angles 73 to 97°]", "Tc": "6 Cl at 2.36 Å [TcCl₆ octahedron, angles 87 to 94°]", "Cl": "1 Tc at 2.36 Å, 1 Ag at 2.73 Å (Tc–Cl–Ag 100°) and 1 K at 3.06 Å"}, "shortest_distances_of_other_pairs_Å": {"Ag–Tc": 3.91}, "lowest_mixture_of_other_formulas": [{"formula": "Ag2TcCl6", "space_group": "R-3", "share_of_atoms": 0.5, "formation_energy_eV_per_atom": -0.906, "structure_is_by_analogy": true}, {"formula": "K2TcCl6", "space_group": "Fm-3m", "share_of_atoms": 0.5, "formation_energy_eV_per_atom": -1.712, "structure_is_from": "the Materials Project"}], "energy_above_that_mixture_meV_per_atom": 50}, "structure": {"cell": {"a": 6.772, "c": 12.437}, "sites": [["K", "2b", 0, 0, 0], ["Ag", "2c", "1/3", "2/3", 0.25], ["Tc", "2d", "2/3", "1/3", 0.25], ["Cl", "12i", 0.041, 0.3911, 0.6397]], "relaxed_in": "r²SCAN+rVV10", "before_relaxation": {"source": "a calculated one from the Alexandria database", "space_group": "P-31c", "cell": {"a": 6.894, "c": 13.106}, "sites": [["K", "2b", 0, 0, 0], ["Ag", "2c", "1/3", "2/3", 0.25], ["Tc", "2d", "2/3", "1/3", 0.25], ["Cl", "12i", 0.044, 0.3936, 0.6452]]}}, "notes_on_the_results": {"notes": ["Through its 6 Cl, Ag shares edges with 3 Tc. Through its 6 Cl, Tc shares edges with 3 Ag. That count leaves out K."], "on_the_method": {"known_error": "On compounds with a large volume per atom in our tests, it missed measured formation enthalpies by 0.06 eV per atom and volumes by 1.7% on average. Its competing phases and elements may have used any of our builds. Put on one zero, their energies agreed within 0.13 meV per atom in nine of ten, but about one magnetic run in fifty ended in another state."}}, "run_times": {"relaxation_and_ground_state": ["The learned potential PET-MAD, first guess at the structure, which DFT may not use (18 atoms): 11 s on 4 vCPUs (AMD EPYC).", "r²SCAN+rVV10 single point, 4 runs (18 atoms, 32 k-points): from 14 s (light settings) to 35 s (spin-polarised) on 4 vCPUs (Intel Xeon), summing to 96 s.", "r²SCAN+rVV10 single point, 7 runs (spin-polarised): from 5 s (18 atoms, 75 k-points) to 54 s (36 atoms, 16 k-points, light settings) on 16 vCPUs, summing to 3.2 min.", "r²SCAN+rVV10 relaxation (18 atoms, 32 k-points, spin-polarised, 6 steps): 34 s on 16 vCPUs (Intel Xeon).", "r²SCAN+rVV10 single point with band energies, 2 runs (36 atoms, 54 k-points, spin-polarised): 33 s (bands at 35 k-points) and 46 s (bands at 56 k-points) on 16 vCPUs (AMD EPYC).", "Together these used 88 vCPU-minutes."]}}